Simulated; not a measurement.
{"formula": "Ti2MnPt", "space_group": "P4/mmm", "property": "plasma frequency and Fermi velocity", "method": {"name": "r²SCAN", "program": "The DFT code and BoltzTraP2 26.3.1", "known_error": "In our tests on 28 metals, its plasma frequencies missed the measured ones by 13% in the median and were mostly too high, most of all in the magnets Fe and FeSn, at 1.7 and 2.6 times the measured."}, "notes": ["BoltzTraP2 interpolated the bands from 308 irreducible k-points. The sums over the Fermi surface are at 300 K, without spin–orbit coupling. The plasma frequency is Drude's, unscreened. All electrons are taken to have one mean free path λ, which isn't calculated. Correlations that make electrons heavier are left out.", "These are the figures of the magnetic order that is given, and can change much with that order.", "The remaining notes are on the crystal's structure and ground state.", "r²SCAN can give a metal moments that are too large, or that the real one lacks, and can choose the wrong order."], "caution": "The crystal's structure or ground state is in some doubt; see the notes after the results.", "structure": {"cell": {"a": 4.299, "c": 3.29}, "sites": [["Ti", "2e", 0, 0.5, 0.5], ["Mn", "1a", 0, 0, 0], ["Pt", "1c", 0.5, 0.5, 0]], "relaxed_in": "r²SCAN", "starting_structure": "a calculated one from the Alexandria database"}, "values": {"plasma_frequency_eV": 5.28, "rms_fermi_velocity_1e5_m_per_s": 4.43, "resistivity_times_mean_free_path_1e-16_ohm_m2": 8.7, "lowest_plasma_frequency_eV": 4.93, "highest_plasma_frequency_eV": 5.91, "resistivity_times_mean_free_path_along_best_axis_1e-16_ohm_m2": 7.12, "resistivity_times_mean_free_path_along_worst_axis_1e-16_ohm_m2": 9.79, "spin_polarisation_of_current_percent": 35}, "ground_state": {"method": "r²SCAN", "program": "dft", "energy_above_hull_meV_per_atom": 64, "magnetic_order": "ferrimagnetic"}, "notes_on_the_results": {"notes": ["The plasma frequency is 4.93 eV in the ab plane and 5.91 along c, with a root mean square of 5.28.", "The resistivity times λ is 9.79 × 10⁻¹⁶ Ω m² in the ab plane and 7.12 along c, with a harmonic mean of 8.70.", "The mean plasma frequency is 4.34 eV for the majority spin and 3.01 eV for the minority spin, which add in squares. In these sums the two spins have 0.30 and 0.52 states per eV and atom, with root-mean-square velocities of 6.00 and 3.18 × 10⁵ m/s. With one relaxation time, the current's spin polarisation is 35%, in favour of the majority spin.", "The remaining notes are on the crystal's structure and ground state.", "Another structure of this formula, one from OQMD in space group P4/mmm too but with its atoms arranged differently, lies 43 meV per atom below the crystal."]}, "run_times": {"this_property": ["r²SCAN single point with band energies (4 atoms, 3,328 k-points, bands at 120 k-points, spin-polarised): 72 s on 4 vCPUs (Intel Xeon).", "r²SCAN single point with band energies, 2 runs (4 atoms, 3,328 k-points, spin-polarised): 10 s (bands at 320 k-points) and 12 s (bands at 308 k-points) on 16 vCPUs.", "BoltzTraP2, band interpolation and Boltzmann transport, 2 runs (4 atoms, 14 bands): 16 s (120 irreducible k-points) and 23 s (308 irreducible k-points) on 4 vCPUs (AMD EPYC).", "Together these used 13 vCPU-minutes."]}}